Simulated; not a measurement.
{"property": "adsorption energy", "adsorbate": "SiH3(NMe2)", "adsorbate_name": "(dimethylamino)silane", "adsorbate_formula": "C2H9NSi", "surface": "a free monolayer of WSe₂", "series": ["Adsorption of the dimethylaminosilanes on a free monolayer of WSe₂, changing the number of amino groups", "Adsorption of the monoaminosilanes on a free monolayer of WSe₂, changing the amino group", "Adsorption of SiH3(NMe2) on layered materials, changing the material"], "definition": "The energy of the slab with one adsorbate, less those of the relaxed clean slab and the free adsorbate, so that a negative one means binding. It has no zero-point, thermal or spin–orbit term.", "method": "Plane-wave PAW DFT, with a dipole correction and Gaussian smearing of 0.01 eV, extrapolated to none. r²SCAN+rVV10 relaxed the slabs at a cutoff of 570 eV with a shifted 2×2 mesh. rev-vdW-DF2, RPBE-D3, HSE06-D3 and ωB97M-V are self-consistent single points on those structures, at 510 eV (570 for ωB97M-V). D3 is the dftd3 library's, with zero damping for RPBE and Becke–Johnson damping for HSE06. The free adsorbate is in a box, at Γ, relaxed from a conformer that the learned potential OrbMol chose. The DFT code's cutoffs are the middle of a smooth edge, and its single points have its search for lower electronic states. The slab's runs have no spin, and that with the adsorbate was tested for a magnetic state.", "slab": "The sheet has the bulk crystal's lattice, and one atom is held so that it can't drift. Its cell has 32 Se and 16 W, and one adsorbate on one side, which is 0.66 per nm².", "search": "The learned potential PET-MAD with D3 and another learned potential proposed poses from 240 starts and 48 further moves. DFT took a few steps in 10 trials, and went on to relax 4. The search was for the whole molecule, and didn't look for its reactions, whose products may lie much lower. Starts were put in contact, so a barrier may lie between the gas and a structure here.", "known_errors": "Against 9 measured energies of hydrocarbons, N₂ and CO on graphite or graphene, r²SCAN+rVV10 passed our check. It missed them by 0.01 eV on average (3% of their mean), and changes between like cases by 0.02 eV (7%). The other methods' errors in the energies were 6% in rev-vdW-DF2 and 6% in RPBE-D3. None of those adsorbates had Si, so this case counts as unchecked. In 76 adsorptions of molecules on silicon and, less often, its oxide and nitride, mostly weak ones, the mean differences from our values corrected to CCSD(T) were 8% (0.05 eV) for r²SCAN+rVV10, 10% for rev-vdW-DF2, 12% for ωB97M-V, 15% for RPBE-D3 and 17% for HSE06-D3. In 70 random cases, two searches that were at least as thorough as this one differed by over 0.05 eV in five (by up to 1.2 eV, or about 50%), and in a sixth only one of them found a minimum with the molecule whole. So a lower structure is missed in a few per cent or more. In 25 cases, 1.3 to 2 times the area moved the energy by 0.02 eV on average (1%), and 0.19 at most. In 27 cases on nine crystalline faces, a slab half as thick again moved it by 0.01 eV on average (1%) and 0.08 at most, but on rutile TiO₂(110) the thickness moved it by up to 0.3 eV (12%).", "adsorption_energy_eV": {"r²SCAN+rVV10": -0.44, "rev-vdW-DF2": -0.42, "RPBE-D3": -0.52, "HSE06-D3": -0.68, "ωB97M-V": -0.55}, "agreement": "The 5 functionals agree on the sign. They span 0.26 eV, or 59% of r²SCAN+rVV10's value.", "in_r²SCAN+rVV10": {"geometry": {"about": "A bond here is a distance within 0.4 Å of the sum of two covalent radii, or 0.3 Å with H.", "binding": "No atom of it is within bonding distance of the surface, and it has no ordinary hydrogen bond.", "pair_that_comes_nearest_to_a_bond_ang": {"adsorbate H to surface Se": 3.06}, "height_of_its_lowest_N_over_the_outermost_Se_ang": 3.1, "largest_move_in_the_slab_but_for_H_ang": {"Se": 0.01}, "shortest_distance_to_its_periodic_images_ang": 8.54}, "parts_of_the_energy_eV": {"straining_the_slab": 0.0, "straining_the_adsorbate": 0.01, "joining_the_two_in_those_shapes": -0.45}, "rVV10's_term_within_the_whole_eV": -0.32, "bader_charges_e": {"net_on_the_adsorbate's_atoms": 0.0}, "dipole_of_the_free_adsorbate_debye": 1.03, "shift_of_the_vacuum_level_on_adsorption_eV": -0.13, "structure": {"about": "In Å, from the slab's nearest atom, with z along the outward normal.", "cell_ang": [[13.2, 0.0, 0.0], [-6.6, 11.431, 0.0], [0.0, 0.0, 24.0]], "adsorbate": ["Si -0.01 -3.69 3.48", "H 1.21 -4.29 2.90", "H -1.23 -4.29 2.90", "H -0.01 -3.98 4.95", "C -1.21 -1.24 3.38", "N 0.00 -2.00 3.11", "C 1.21 -1.24 3.38", "H -1.21 -0.32 2.79", "H -1.31 -0.95 4.44", "H -2.10 -1.82 3.10", "H 1.21 -0.32 2.79", "H 1.30 -0.96 4.44", "H 2.09 -1.83 3.11"], "nearest_atoms_of_the_slab": ["Se 0.00 0.00 0.00", "Se -1.65 -2.85 0.00", "Se 1.65 -2.85 0.00", "Se 0.00 -5.71 0.00", "Se -3.30 0.00 0.01", "Se 3.30 0.00 0.01", "Se -3.30 -5.71 0.01", "Se 3.30 -5.71 0.01", "Se -1.65 2.86 0.01", "Se 1.65 2.86 0.01"]}}, "orbital_levels_from_the_vacuum_eV": {"about": "A thin slab's edges differ from a thick crystal's, and may be those of either face. An empty level within 1.2 eV of the vacuum is left out.", "r²SCAN+rVV10": {"clean_slab_over_the_whole_zone": {"highest_filled": -5.35, "lowest_empty": -3.65}, "free_adsorbate": {"highest_filled": -5.36}, "clean_slab_on_the_mesh": {"highest_filled": -5.4, "lowest_empty": -3.58}, "with_the_adsorbate_on_the_mesh": {"highest_filled": -5.27, "lowest_empty": -3.45, "shares_of_those_on_the_adsorbate": [0.0, 0.0]}}, "HSE06": {"clean_slab_over_the_whole_zone": {"highest_filled": -5.48, "lowest_empty": -3.44}, "free_adsorbate": {"highest_filled": -6.06}, "clean_slab_on_the_mesh": {"highest_filled": -5.54, "lowest_empty": -3.36}, "with_the_adsorbate_on_the_mesh": {"highest_filled": -5.42, "lowest_empty": -3.24, "shares_of_those_on_the_adsorbate": [0.0, 0.0]}}}, "runs_below": "They are those on the slab with its adsorbate, and any that ran out of memory. The references' had like inputs, and are left out with their warnings. The first steps were stopped after six on purpose, which the DFT code can call a failure.", "run_times": ["relaxations with a learned potential, and not DFT (61 atoms): 15 s on one shared H100.", "search for poses with the learned potential PET-MAD-S 1.6.0 and D3 (61 atoms): 637 s on 16 vCPUs (Intel Xeon).", "r²SCAN+rVV10 first steps from several poses in the DFT code, 3 runs (61 atoms): 1,011 to 1,914 s each on 8 vCPUs (AMD EPYC, Intel Xeon).", "r²SCAN+rVV10 relaxation, 3 runs (61 atoms): 90 to 101 s each on 8 vCPUs (AMD EPYC).", "r²SCAN+rVV10 single point, 2 runs (61 atoms): 477 to 641 s each on 16 vCPUs (AMD EPYC).", "rev-vdW-DF2 and RPBE single points (61 atoms): 116 s on 8 vCPUs (AMD EPYC).", "HSE06 single point (61 atoms): 23 s on one H200.", "ωB97M-V single point (61 atoms): 62 s on one H200."]}